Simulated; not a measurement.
{"formula": "BaLa2PtO5", "space_group": "P4/mbm", "property": "Seebeck coefficient against doping and temperature", "of": {"carriers": "electrons"}, "method": {"name": "Boltzmann equation at a constant relaxation time, on HSE06's bands with spin–orbit coupling, as our own script fitted them to its levels and r²SCAN's", "program": "The DFT code and BoltzTraP2 26.3.1", "known_error": "In our only tests with gaps over 1 eV in r²SCAN, on three oxides and TiCoSb, whose gaps reach 2.2 eV, it fell short of all 14 measured coefficients, typically by a third."}, "notes": ["BoltzTraP2 interpolated the bands from 88 k-points that symmetry leaves distinct, and misses further points near the edges by about 1 meV.", "Each mass is that of one parabolic band with as many electrons and the same conductivity or Seebeck coefficient.", "The values without an axis are for grains of all orientations side by side.", "While one sign of carrier conducts, the coefficient depends on how the relaxation time changes with energy, and not on its length. The second set of values has scattering in proportion to the density of states, which in doped crystals missed measurements by more, nearly always falling short, and sometimes had the wrong sign.", "The highest power factor is sought among the dopings of 10¹⁷ to 10²¹ per cm³ that give the coefficient the carriers' own sign, and leave the Fermi level within 0.5 eV of the gap.", "Doping only moves the Fermi level in the static crystal's bands, which is crude at 10²¹ per cm³. Phonon drag and polarons are left out, and whether the crystal can be so doped or so heated isn't calculated.", "The remaining notes are on the crystal's structure and ground state.", "In our tests on compounds of Rh, Ir, Pd, Pt or Au with oxygen or a halogen, the gap in r²SCAN was typically 30 to 50% narrower than HSE06's, which may itself be too wide.", "With spin–orbit coupling a gap in r²SCAN is usually too narrow, so it needn't be nearer the real one than the gap without."], "values": {"net_doping_per_cm3": [1e+18, 1e+19, 1e+20, 1e+21], "seebeck_coefficient_microvolt_per_K": {"300 K": [-500, -304, -129, -38], "600 K": [-593, -396, -207, -72], "900 K": [-650, -453, -260, -101]}, "seebeck_coefficient_with_scattering_by_density_of_states_microvolt_per_K": {"300 K": [-447, -253, -89, -15], "600 K": [-536, -339, -153, -23], "900 K": [-588, -390, -198, -38]}, "seebeck_coefficient_by_axis_microvolt_per_K": {"a": {"300 K": [-499, -304, -128, -37], "600 K": [-591, -394, -205, -69], "900 K": [-648, -450, -257, -97]}, "c": {"300 K": [-501, -306, -131, -41], "600 K": [-597, -400, -212, -79], "900 K": [-658, -461, -268, -112]}}, "conductivity_over_relaxation_time_1e18_per_ohm_m_s": {"300 K": [0.041, 0.41, 4.0, 31], "600 K": [0.038, 0.38, 3.7, 30], "900 K": [0.034, 0.34, 3.4, 27]}, "conductivity_over_relaxation_time_by_axis_1e18_per_ohm_m_s": {"a": {"300 K": [0.046, 0.46, 4.4, 33], "600 K": [0.042, 0.42, 4.0, 32], "900 K": [0.038, 0.37, 3.6, 28]}, "c": {"300 K": [0.032, 0.32, 3.1, 27], "600 K": [0.03, 0.3, 3.0, 26], "900 K": [0.028, 0.28, 2.8, 24]}}, "fermi_level_above_the_conduction_band_bottom_eV": {"300 K": [-0.09, -0.02, 0.06, 0.29], "600 K": [-0.23, -0.11, 0.03, 0.28], "900 K": [-0.4, -0.22, -0.02, 0.25]}, "conductivity_mass_in_electron_masses": {"300 K": [0.68, 0.68, 0.71, 0.91], "600 K": [0.74, 0.74, 0.76, 0.95], "900 K": [0.82, 0.82, 0.84, 1.0]}, "seebeck_mass_in_electron_masses": {"300 K": [1.1, 1.1, 1.1, 1.3], "600 K": [1.1, 1.1, 1.1, 1.2], "900 K": [1.1, 1.1, 1.1, 1.2]}, "highest_power_factor_over_relaxation_time_1e10_W_per_m_K2_s": {"300 K": 6.6, "600 K": 18, "900 K": 30}, "doping_at_that_power_factor_per_cm3": {"300 K": 9e+19, "600 K": 3e+20, "900 K": 5e+20}, "seebeck_coefficient_at_that_power_factor_microvolt_per_K": {"300 K": -136, "600 K": -134, "900 K": -144}, "gap_of_these_bands_eV": 3.51}, "structure": {"cell": {"a": 6.908, "c": 5.945}, "sites": [["Ba", "2a", 0, 0, 0], ["La", "4h", 0.1753, 0.6753, 0.5], ["Pt", "2d", 0, 0.5, 0], ["O", "2b", 0, 0, 0.5], ["O", "8k", 0.3586, 0.8586, 0.2464]], "relaxed_in": "r²SCAN", "starting_structure": "a measured one from the Crystallography Open Database"}, "ground_state": {"method": "r²SCAN", "program": "dft", "energy_above_hull_meV_per_atom": 0, "magnetic_order": "none"}, "notes_on_the_results": {"notes": ["The bands are r²SCAN's, corrected by a fit to HSE06's own levels at 36 k-points. Near the edges the fit misses a point that is left out of it by about 4 meV, on average.", "The bands have a gap of 3.51 eV, against a gap of 2.57 eV in r²SCAN with spin–orbit coupling. HSE06 places f bands only roughly, so these results would be unreliable if the narrow f bands of La lay near a band edge, which this calculation doesn't tell.", "Within 0.3 eV of their bottom, the conduction bands have minima at M (one valley, shared by 2 bands). Valleys with a barrier of under 15 meV between them count as one."]}, "run_times": {"this_property": ["r²SCAN+SOC single point with band energies, 5 runs (18 atoms, 36 k-points): from 11 s (bands at 3 k-points) to 63 s (bands at 82 k-points) on 16 vCPUs (AMD EPYC), summing to 2.3 min.", "Gaussian-process model of a hybrid's correction to the bands, 3 runs: 1 s each on 4 vCPUs (Intel Xeon), summing to 3 s.", "HSE06+SOC single point with band energies, 4 runs (18 atoms, 3×3×3 k-mesh, light settings): from 65 s (bands at 6 k-points) to 88 s (bands at 9 k-points) on 32 vCPUs (AMD EPYC), summing to 5.0 min.", "BoltzTraP2, band interpolation and Boltzmann transport (18 atoms, 12 bands, 88 irreducible k-points): 4 s on 4 vCPUs (Intel Xeon).", "BoltzTraP2, band interpolation and search for valleys (18 atoms, 12 bands, 88 irreducible k-points): 2 s on 4 vCPUs (Intel Xeon).", "Together these used 3.3 vCPU-hours."]}}